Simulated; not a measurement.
{"material": "amorphous SiO₂/largely crystalline HfO₂ with an oxide layer of 50% Ca and 50% Mg, at 10.9×10¹⁴ cations/cm²", "family": "thinner and thicker dipole layers between amorphous silica and largely crystalline hafnia", "design": {"dopant": "Ca", "codopant": "Mg", "share": 50, "cations": 12}, "added_cations_1e14_per_cm2": {"Ca": 5.44, "Mg": 5.44}, "method": "Learned potentials made this structure. NEP89 quenched the two films, and PET-MAD relaxed them, and then, with every mass set to 25 u, melted the middle of the stack at 5000 K, held it at 3200 K for 4.5 ps, cooled it to 1400 K in 9 ps and then to 100 K, and relaxed it. r²SCAN at 500 eV (PAW, Γ point, dipole correction) then relaxed it for up to 12 steps, towards 0.12 eV/Å. Atoms tagged 0 stayed where the potentials put them, and those tagged 2 moved as one body. The undoped stacks' and crystalline oxides' values were calculated beforehand in the DFT code, with the same PAW files. A threshold shift is the vacuum step of a blank, which is the same stack with a layer of HfO₂, less this stack's. The blank's layer has as many cations as this one. What HSE06 adds to the blank is taken from a blank with eight. No cell was tested for whether bonds still join the silica to the hafnia.", "check_against_measurements": "At this dose the method failed its check. With La, Al and Y, mean shifts from the blank were 0.37 V off, where predicting no shift gives 0.29, though the three came out in the measured order. From the stack with no layer, which wasn't the check's zero, they were 0.20 V off. The measured values were interpolated or scaled from other doses, and the other elements and quantities are unchecked at this one. No measured shift was compared for Ca. Measured with Mg alone, in other stacks: −0.2 V (Ritzenthaler et al., ICICDT 2015) and −0.5 V (Sato et al., VLSI Symposium 2008), both at unknown doses.", "limits": "There is no silicon channel, gate metal or fixed charge, and the layer was put at the interface by hand. The potentials have no explicit long-range electrostatics. PET-MAD's energies favour large dipoles more than r²SCAN's do, so it probably exaggerates differences between layers. The slab's free faces can set its gap. The melt's height is fixed by an assumed volume for each oxide, which the added thickness mostly repeats.", "note": "This is one small glass. Its step scatters from glass to glass by 0.6 to 1.2 V, depending on the layer, so only the mean of many is a prediction. A state's shares are as the DFT code divides it among the atoms, and another division would give other shares.", "zero_of_the_shifts": "The blank only adds HfO₂ to HfO₂, which should shift nothing, yet its vacuum step lies 0.41 ± 0.05 V from that of the stack with no layer, for an unknown cause. So the zero of these shifts is unsure by about that much, and those from the blank were mostly more negative than the measured ones.", "threshold_shift_of_all_cells_V": {"mean": -1.0, "standard_error": 0.08, "cells": 127, "mean_from_the_stack_with_no_layer": -0.579}, "r2SCAN": {"vacuum_step_hafnia_less_silica_eV": -0.277, "slab_gap_eV": 3.835, "highest_filled_state_shares": {"Si": 0.0, "O": 0.95, "Hf": 0.04, "Mg": 0.0, "Ca": 0.01}, "lowest_empty_state_shares": {"Si": 0.27, "O": 0.66, "Hf": 0.01, "Mg": 0.03, "Ca": 0.02}, "threshold_shift_V": -1.575, "largest_force_left_eV_per_angstrom": 0.613, "dopants": {"Ca": {"effective_coordination_number": 4.85, "oxygen_bond_angstrom": 2.378, "share_of_its_oxygens_on_Si": 0.52, "share_of_its_oxygens_on_Hf": 0.55}, "Mg": {"effective_coordination_number": 4.37, "oxygen_bond_angstrom": 2.05, "share_of_its_oxygens_on_Si": 0.59, "share_of_its_oxygens_on_Hf": 0.36}}, "Si_O_Si_bridges": 41, "oxygens_on_one_Si": 14, "O_O_bonds": 0}, "structure_from_the_learned_potentials": {"cell_angstrom": [10.5, 10.5, 29.0], "elements": "Si O O O O O O Si O Si O O Si O Si Si O O O O O O O Si O Si Si Si O Si O O Si O Si O O O Si Si O O O O O O Si Si O O O O O O Si Si O O O O O Si Si O O O O Si O Si O Si Hf O O Hf O O Hf Hf Hf O O Hf O O Hf O O O O O O Hf Hf O O Hf O O O O O O O O Hf O O Hf O O Hf Hf O O Hf O O O O O O Hf O Hf O O O Hf O O O Hf Hf Hf Hf O O O O O Hf Hf Mg O Ca Mg O O O O O Ca Mg Mg Mg O Mg O O Ca Ca Ca Ca O O O", "tags": "111010101010111010011001010101100011111010010110000111001101001101000001211112221112221121212212111211121112221221221211222121111212212121212222111111111111111111111111", "positions_angstrom": [[8.184, 3.717, 11.576], [0.385, 7.47, 12.159], [8.763, 3.238, 15.7], [4.388, 4.452, 6.058], [2.789, 6.555, 11.49], [7.135, 4.186, 5.991], [5.041, 5.768, 12.801], [8.097, 5.47, 6.367], [7.334, 2.407, 12.068], [2.338, 1.19, 5.803], [6.536, 1.261, 9.799], [5.652, 2.505, 7.436], [5.356, 8.388, 9.52], [7.534, 6.509, 9.973], [1.775, 1.285, 12.298], [0.326, 8.301, 8.428], [8.272, 8.165, 11.767], [5.387, 7.601, 8.036], [7.51, 8.94, 6.969], [6.629, 10.453, 12.396], [2.41, 0.286, 11.146], [2.685, 3.723, 7.771], [7.8, 0.941, 7.56], [0.715, 3.624, 10.814], [9.202, 10.196, 5.414], [6.404, 1.204, 11.448], [0.176, 9.542, 5.745], [4.183, 7.062, 12.082], [9.549, 5.746, 5.666], [3.798, 0.549, 10.396], [9.741, 3.273, 11.422], [5.148, 8.707, 5.774], [6.307, 1.23, 8.207], [0.181, 9.492, 7.36], [1.281, 6.828, 10.98], [8.137, 4.982, 12.562], [9.409, 8.396, 9.293], [5.149, 7.316, 10.752], [7.356, 5.169, 9.073], [5.132, 10.328, 6.03], [3.203, 4.678, 14.552], [1.743, 5.409, 5.83], [5.978, 4.854, 8.272], [0.803, 5.258, 10.632], [0.517, 6.892, 7.637], [3.537, 1.721, 9.309], [4.78, 4.86, 14.225], [0.481, 6.482, 6.063], [0.49, 7.967, 5.278], [2.345, 2.781, 5.345], [3.814, 0.568, 5.485], [4.309, 9.606, 9.828], [1.336, 7.937, 9.703], [1.726, 2.901, 11.866], [2.765, 4.144, 6.2], [6.256, 7.944, 6.705], [7.583, 3.972, 10.096], [6.86, 8.983, 9.68], [8.501, 5.274, 7.942], [4.749, 1.255, 11.53], [6.557, 0.323, 5.368], [7.849, 10.387, 6.298], [8.094, 8.051, 10.167], [9.91, 8.101, 15.458], [1.267, 0.123, 5.173], [1.001, 2.789, 9.43], [5.297, 0.058, 7.656], [2.272, 2.344, 8.516], [1.971, 1.234, 7.386], [5.749, 4.013, 6.882], [7.004, 6.656, 6.087], [9.806, 9.721, 15.325], [9.923, 2.239, 23.392], [4.441, 9.979, 18.806], [7.521, 4.173, 20.197], [1.178, 5.775, 19.547], [8.778, 2.258, 18.765], [3.525, 3.988, 23.818], [2.082, 7.487, 22.297], [4.673, 5.736, 23.384], [3.25, 8.215, 18.497], [9.092, 9.869, 13.862], [8.834, 0.259, 16.181], [9.921, 5.739, 23.4], [5.923, 5.737, 21.8], [5.965, 0.486, 23.766], [0.17, 2.08, 19.766], [1.518, 3.87, 20.186], [8.773, 7.49, 23.827], [4.374, 7.78, 16.907], [8.776, 0.495, 23.826], [1.703, 0.634, 20.218], [8.774, 3.987, 23.822], [4.672, 9.234, 23.39], [10.098, 7.106, 17.177], [0.672, 9.232, 21.815], [7.301, 7.317, 14.288], [10.371, 3.67, 16.645], [8.07, 6.741, 17.256], [0.716, 3.99, 23.765], [7.328, 7.472, 20.174], [6.265, 5.457, 18.353], [9.706, 0.248, 19.814], [3.2, 9.235, 22.003], [9.992, 7.138, 19.468], [9.756, 9.102, 17.934], [0.509, 9.236, 19.573], [8.452, 2.24, 22.003], [0.716, 0.489, 23.765], [7.338, 7.489, 22.293], [1.881, 9.664, 18.136], [3.524, 7.487, 23.817], [9.923, 9.238, 23.402], [4.916, 5.366, 19.723], [8.451, 9.241, 22.016], [3.197, 5.737, 22.001], [8.405, 0.178, 18.12], [0.679, 2.238, 21.809], [3.186, 5.554, 18.779], [10.061, 4.964, 18.411], [0.671, 5.742, 21.813], [3.203, 2.236, 22.008], [5.966, 3.994, 23.765], [6.728, 2.385, 19.539], [3.525, 0.485, 23.821], [6.008, 9.064, 19.701], [6.479, 1.618, 17.695], [7.027, 0.428, 20.112], [1.962, 7.654, 20.182], [7.339, 0.49, 22.298], [1.551, 7.026, 17.71], [8.45, 5.74, 22.012], [5.964, 7.483, 23.761], [8.139, 5.936, 19.181], [7.336, 3.99, 22.293], [6.332, 7.575, 16.09], [4.671, 2.237, 23.397], [0.724, 10.414, 15.278], [5.925, 2.243, 21.814], [6.889, 9.271, 17.885], [0.715, 7.489, 23.775], [5.926, 9.233, 21.808], [2.087, 3.987, 22.292], [2.088, 0.486, 22.294], [7.304, 9.209, 13.662], [5.401, 3.388, 14.362], [9.78, 1.737, 14.155], [3.027, 2.658, 14.896], [0.099, 5.539, 15.855], [4.184, 8.275, 13.071], [5.979, 9.448, 15.313], [0.296, 0.681, 12.403], [4.702, 7.51, 19.804], [3.32, 1.684, 18.89], [10.099, 9.316, 12.281], [5.283, 0.107, 16.932], [6.968, 6.526, 12.446], [2.742, 1.257, 13.572], [1.72, 0.763, 16.628], [1.004, 2.184, 17.981], [4.904, 3.303, 19.517], [6.636, 3.552, 16.213], [3.054, 5.967, 16.34], [4.483, 10.342, 13.663], [9.621, 6.363, 13.908], [1.073, 2.754, 15.414], [5.413, 5.754, 15.486], [3.634, 1.295, 16.485]]}, "structure_after_r2SCAN": {"cell_angstrom": [10.5, 10.5, 29.0], "elements": "Si O O O O O O Si O Si O O Si O Si Si O O O O O O O Si O Si Si Si O Si O O Si O Si O O O Si Si O O O O O O Si Si O O O O O O Si Si O O O O O Si Si O O O O Si O Si O Si Hf O O Hf O O Hf Hf Hf O O Hf O O Hf O O O O O O Hf Hf O O Hf O O O O O O O O Hf O O Hf O O Hf Hf O O Hf O O O O O O Hf O Hf O O O Hf O O O Hf Hf Hf Hf O O O O O Hf Hf Mg O Ca Mg O O O O O Ca Mg Mg Mg O Mg O O Ca Ca Ca Ca O O O", "tags": "111010101010111010011001010101100011111010010110000111001101001101000001211112221112221121212212111211121112221221221211222121111212212121212222111111111111111111111111", "positions_angstrom": [[8.139, 3.601, 11.5], [0.491, 7.379, 12.133], [8.824, 3.437, 15.286], [4.388, 4.452, 6.058], [2.808, 6.367, 11.162], [7.135, 4.186, 5.991], [4.995, 5.572, 12.55], [8.097, 5.47, 6.367], [7.359, 2.259, 12.035], [2.338, 1.19, 5.803], [6.527, 1.221, 9.783], [5.652, 2.505, 7.436], [5.364, 8.391, 9.521], [7.481, 6.445, 10.002], [1.76, 1.243, 12.17], [0.326, 8.301, 8.428], [8.39, 8.101, 11.698], [5.387, 7.601, 8.036], [7.51, 8.94, 6.969], [6.495, 10.271, 12.246], [2.37, 0.266, 10.971], [2.685, 3.723, 7.771], [7.8, 0.941, 7.56], [0.672, 3.577, 10.763], [9.202, 10.196, 5.414], [6.35, 1.108, 11.417], [0.176, 9.542, 5.745], [4.078, 6.852, 11.986], [9.549, 5.746, 5.666], [3.794, 0.558, 10.326], [9.718, 3.205, 11.419], [5.148, 8.707, 5.774], [6.307, 1.23, 8.207], [0.181, 9.492, 7.36], [1.269, 6.742, 10.886], [7.993, 4.882, 12.428], [9.368, 8.305, 9.185], [5.151, 7.411, 10.842], [7.361, 5.118, 9.065], [5.132, 10.328, 6.03], [3.133, 4.676, 14.255], [1.743, 5.409, 5.83], [5.978, 4.854, 8.272], [0.681, 5.21, 10.549], [0.517, 6.892, 7.637], [3.572, 1.759, 9.265], [4.723, 4.739, 14.024], [0.481, 6.482, 6.063], [0.49, 7.967, 5.278], [2.345, 2.781, 5.345], [3.814, 0.568, 5.485], [4.323, 9.612, 9.783], [1.306, 7.957, 9.705], [1.727, 2.875, 11.775], [2.765, 4.144, 6.2], [6.256, 7.944, 6.705], [7.602, 3.847, 9.996], [6.881, 8.934, 9.665], [8.501, 5.274, 7.942], [4.714, 1.262, 11.476], [6.557, 0.323, 5.368], [7.849, 10.387, 6.298], [8.113, 7.995, 10.129], [9.599, 8.076, 15.087], [1.267, 0.123, 5.173], [0.956, 2.752, 9.375], [5.297, 0.058, 7.656], [2.272, 2.344, 8.516], [1.971, 1.234, 7.386], [5.749, 4.013, 6.882], [7.004, 6.656, 6.087], [9.884, 9.699, 15.058], [9.867, 2.267, 22.96], [4.489, 9.938, 18.33], [7.411, 4.239, 19.744], [1.181, 5.772, 19.11], [8.777, 2.308, 18.407], [3.469, 4.016, 23.386], [2.027, 7.515, 21.864], [4.618, 5.764, 22.952], [3.258, 8.121, 18.052], [9.071, 9.994, 13.65], [9.212, 0.494, 15.882], [9.865, 5.766, 22.968], [5.867, 5.765, 21.367], [5.909, 0.514, 23.334], [0.205, 2.124, 19.313], [1.473, 3.881, 19.757], [8.718, 7.518, 23.395], [4.276, 7.732, 16.38], [8.721, 0.523, 23.394], [1.681, 0.665, 19.788], [8.718, 4.015, 23.39], [4.616, 9.262, 22.958], [10.094, 7.107, 16.786], [0.617, 9.26, 21.383], [7.173, 7.236, 13.995], [10.523, 3.717, 16.148], [8.092, 6.656, 16.829], [0.66, 4.018, 23.332], [7.331, 7.489, 19.754], [6.209, 5.636, 17.883], [9.718, 0.261, 19.344], [3.145, 9.263, 21.57], [9.965, 7.135, 19.012], [9.822, 9.095, 17.457], [0.547, 9.262, 19.125], [8.396, 2.268, 21.57], [0.661, 0.517, 23.333], [7.282, 7.517, 21.861], [1.944, 9.668, 17.749], [3.469, 7.515, 23.385], [9.868, 9.266, 22.97], [4.895, 5.368, 19.279], [8.395, 9.269, 21.583], [3.141, 5.765, 21.569], [8.442, 0.228, 17.718], [0.624, 2.266, 21.377], [3.15, 5.62, 18.451], [10.107, 4.988, 17.901], [0.615, 5.77, 21.381], [3.148, 2.264, 21.576], [5.91, 4.021, 23.333], [6.74, 2.389, 19.115], [3.47, 0.513, 23.389], [6.018, 9.08, 19.275], [6.6, 1.558, 17.254], [7.012, 0.443, 19.698], [1.923, 7.676, 19.754], [7.283, 0.518, 21.866], [1.558, 7.082, 17.234], [8.394, 5.768, 21.58], [5.909, 7.511, 23.329], [8.124, 5.962, 18.773], [7.28, 4.018, 21.861], [6.287, 7.428, 15.833], [4.616, 2.265, 22.965], [0.971, 9.875, 14.926], [5.87, 2.271, 21.382], [6.99, 9.247, 17.498], [0.659, 7.517, 23.342], [5.87, 9.261, 21.376], [2.031, 4.014, 21.86], [2.032, 0.514, 21.862], [7.351, 9.135, 13.509], [5.224, 3.218, 14.166], [9.557, 1.767, 13.8], [3.149, 2.594, 14.622], [0.329, 5.6, 15.343], [3.776, 7.855, 13.163], [5.992, 9.369, 15.033], [0.287, 0.652, 12.221], [4.723, 7.513, 19.357], [3.308, 1.568, 18.39], [10.21, 9.254, 12.222], [5.337, 0.089, 16.561], [6.849, 6.435, 12.203], [2.769, 1.122, 13.385], [1.689, 0.698, 16.1], [1.047, 2.229, 17.529], [4.94, 3.295, 18.925], [6.666, 3.572, 15.901], [2.507, 6.727, 15.08], [4.333, 10.042, 13.565], [9.439, 6.279, 13.647], [1.038, 2.544, 14.942], [5.482, 5.598, 15.181], [3.653, 1.199, 16.1]]}, "run_times": ["melt and quench of 2 cells with the learned potential PET-MAD, 64 runs (168 atoms): 3,122 to 6,261 s each on 4 vCPUs (AMD EPYC, Intel Xeon).", "r²SCAN relaxation, 127 runs (168 atoms): 114 to 1,164 s each on 16 vCPUs (AMD EPYC, Intel Xeon).", "HSE06 single point, 4 runs (168 atoms): 612 to 856 s each on 16 vCPUs (AMD EPYC, Intel Xeon)."]}